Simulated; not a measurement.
{"formula": "ErBr3", "space_group": "C2/m", "property": "relaxed structure and formation energy", "method": {"name": "r²SCAN+rVV10", "program": "our DFT code", "known_error": "On layered crystals in our tests, it missed measured formation enthalpies by 0.08 eV per atom and volumes by 1.9% on average. Its competing phases and elements may have used any of our builds. Put on one zero, their energies agreed within 0.13 meV per atom in nine of ten, but about one magnetic run in fifty ended in another state."}, "notes": ["The hull is built from a list of measured and predicted phases of these elements, in the same method. Most of those were relaxed by a learned potential and then loosely by DFT, which in a few left the potential's cell as it was.", "A label such as Br1 counts that element's sites, in the structure's order.", "Er is calculated as trivalent, with its 4f electrons held in the core, so their moment and levels are left out. Its PAW file is pslibrary's, regenerated with an added f projector that was set by agreement with VASP.", "Holding 4f in the core leaves false steps in formation energy from one lanthanide to the next. The energy above the hull mostly cancels these steps. A frozen 4f shell overstates the lanthanides' contraction. In our r²SCAN tests against measured cells, insulators' volumes were typically 2% too large with Pr or Nd and 1 to 2% too small with Dy to Tm, against 0.5% too large with Y, La or Lu.", "The gap in r²SCAN+rVV10 is usually too narrow, but the 4f levels that are left out, above all Pr's and Tb's, can really lie inside a wide gap, and make the real one narrower still."], "caution": "Some of these results are doubtful; see the notes after them.", "structure": {"cell": {"a": 6.984, "b": 12.07, "c": 6.761, "beta": 110.04}, "sites": [["Er", "4g", 0, 0.1664, 0], ["Br", "4i", 0.2304, 0, 0.2518], ["Br", "8j", 0.2442, 0.1741, 0.7537]], "relaxed_in": "r²SCAN+rVV10", "before_relaxation": {"source": "a calculated one from the Alexandria database", "space_group": "C2/m", "cell": {"a": 7.173, "b": 12.42, "c": 7.437, "beta": 108.73}, "sites": [["Er", "4g", 0, 0.1664, 0], ["Br", "4i", 0.2102, 0, 0.2287], ["Br", "8j", 0.2423, 0.1823, 0.7728]]}}, "values": {"formation_energy_eV_per_atom": -2.126, "energy_above_hull_meV_per_atom": 0, "band_gap_eV": 4.22, "gap_is_direct": false, "least_direct_gap_eV": 4.24, "density_g_per_cm3": 5.05, "volume_Å3_per_atom": 33.46, "magnetic_order_without_4f_moments": "none", "dimensions_of_bonding": 2, "is_polar": false, "nearest_neighbours_Å": {"Er–Br": 2.76}, "neighbours": {"Er": "6 Br at 2.76 Å [ErBr₆ octahedron, angles 86 to 93°]", "Br1": "2 Er at 2.76 Å (93° apart)", "Br2": "2 Er at 2.76 Å (94° apart)"}, "lowest_mixture_of_other_formulas": [{"formula": "Er2Br5", "space_group": "P2_1/m", "share_of_atoms": 0.583, "formation_energy_eV_per_atom": -2.018, "structure_is_by_analogy": true}, {"formula": "ErBr4", "space_group": "C2/m", "share_of_atoms": 0.417, "formation_energy_eV_per_atom": -1.648, "structure_is_from": "OQMD"}], "energy_above_that_mixture_meV_per_atom": -263}, "measured": ["Measured on ErBr3 (FeCl3 type, R-3): density 4.93 g/cm³.", "Measured on ErBr3 (R-3): formation enthalpy -205 kcal/mol (298 K).", "Measured on ErBr3 (R-3): formation enthalpy -835.9 kJ/mol (powder, 298.15 K, solution calorimetry in HCl)."], "notes_on_the_results": {"notes": ["DFT reaches this structure both by itself and after a learned potential has taken the relaxation's first steps. No distortion of lower symmetry was looked for, except any that an order of spins or orbitals brings, so the crystal may be unstable against one.", "Through its 6 Br, Er shares edges with 3 Er.", "The strongest bonds, judged by their lengths, form layers, and the shortest contact between those is Br–Br at 3.91 Å.", "The formation energy is relative to hcp Er (taken without spin, though weak 5d moments would lower that metal by about 20 meV per atom in r²SCAN with 4f frozen) and solid Br₂.", "Learned potentials relaxed some other structures of this formula and put them higher, and DFT didn't calculate them, so one may still be lower.", "No moments survive from a start with parallel spins.", "The band gap is indirect, from Γ to the zone-boundary point k = (0, 1, 0). The least direct gap lies at the zone-boundary point k = (0, 1, 0). Here k is in the reciprocal axes of the conventional cell."]}, "run_times": {"relaxation_and_ground_state": ["The learned potential PET-OMat, first guess at the structure, which DFT may not use (8 atoms): 9 s on 4 vCPUs (Intel Xeon).", "Our DFT code, r²SCAN+rVV10 single point, 2 runs (8 atoms, spin-polarised): 16 s (32 k-points) and 17 s (30 k-points) on 4 vCPUs (Intel Xeon).", "Our DFT code, r²SCAN+rVV10 relaxation, 4 runs (8 atoms): from 12 s (36 k-points, 2 steps) to 26 s (30 k-points, 9 steps) on 4 vCPUs (Intel Xeon), summing to 67 s.", "Our DFT code, r²SCAN+rVV10 relaxation (8 atoms, 135 k-points, 2 steps): 12 s on 16 vCPUs (Intel Xeon).", "Our DFT code, r²SCAN+rVV10 single point with band energies (8 atoms, 36 k-points, bands at 69 k-points): 8 s on 16 vCPUs (Intel Xeon).", "Our DFT code, r²SCAN+rVV10 single point with band energies (8 atoms, 36 k-points, bands at 11 k-points): 9 s on 4 vCPUs (Intel Xeon).", "Together these used 13 vCPU-minutes."]}}